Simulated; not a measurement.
{"formula": "Mn2Pd5Pt", "space_group": "Pbam", "property": "magnetocrystalline anisotropy and orbital moments", "method": {"name": "r²SCAN with spin–orbit coupling, in the projected form, by second variation, summed by tetrahedra, without the spins' canting", "program": "dft", "known_error": "On 20 ferromagnetic metals in our tests, given their measured structures and orders, it had the measured easy direction for 16 and the anisotropy constant within a factor of two for 10, but another order can reverse its sign. r²SCAN has no unique form for spins that can tilt. On 60 random magnets with small cells, in the DFT code but with smearing, older PAW data and coarser k-meshes, the spin–orbit part in its multicollinear form, which we trust less, differed from the projected form's by a median of 21%, and had the other sign for 6."}, "notes": ["The anisotropy field is 2K/M, the magnetic hardness is √(K/μ₀M²), and the bound on the energy product is for a coercivity as large as that field.", "With so heavy an element, second variation can be a third off a self-consistent result.", "The anisotropy is for 0 K, and includes the dipolar energy. We haven't tested the orbital moments against measurements.", "An element's sites are numbered as they come in the structure.", "The remaining notes are on the crystal's structure and ground state.", "r²SCAN can give a metal moments that are too large, or that the real one lacks, and can choose the wrong order."], "structure": {"cell": {"a": 5.518, "b": 11.03, "c": 3.906}, "sites": [["Mn", "4g", 0.249, 0.3757, 0], ["Pd", "2b", 0, 0, 0.5], ["Pd", "4g", 0.2501, 0.6251, 0], ["Pd", "4h", 0.0009, 0.2502, 0.5], ["Pt", "2d", 0, 0.5, 0.5]], "relaxed_in": "r²SCAN", "starting_structure": "a calculated one from the Alexandria database"}, "values": {"anisotropy_constant_MJ_per_m3": 0.44, "anisotropy_energy_meV_per_magnetic_atom": 0.16, "easy_axis": "b", "hard_axis": "c", "direction_is_clear_of_the_k_point_error": true, "anisotropy_field_T": 1.1, "magnetic_hardness_parameter": 0.77, "bound_on_the_energy_product_kJ_per_m3": 184, "spin_magnetisation_T": 0.96, "orbital_moments_μB": {"spins along b": {"Mn": 0.013, "Pd1": 0.01, "Pd2": 0.014, "Pd3": 0.019, "Pt": 0.051}, "spins along a": {"Mn": 0.013, "Pd1": 0.026, "Pd2": 0.013, "Pd3": 0.011, "Pt": 0.055}}}, "ground_state": {"method": "r²SCAN", "program": "dft", "energy_above_hull_meV_per_atom": 2, "magnetic_order": "ferromagnetic"}, "notes_on_the_results": {"notes": ["Spin–orbit coupling is added to the collinear state by second variation. In r²SCAN the spin moments within atomic spheres are Mn 4.16, Pd1 0.24, Pd2 0.25, Pd3 0.24, Pt 0.26 μB.", "The easiest direction is b. Spins along a cost 0.162 meV per magnetic atom more, and along c, the hardest, 0.343. The barrier between the first two is K = 0.44 MJ/m³, to within about 0.07 from the k-points and how they are summed.", "In meV per magnetic atom, the energy along a less that along b is made of +0.109 from spin–orbit coupling in second variation with smearing, +0.053 from removing the smearing and +0.000 from the dipolar fields between the atoms (without a sample's shape). Half the change in each element's spin–orbit energy is Mn +0.006, Pd +0.019, Pt +0.063. That splits what two elements cause together equally between them, and would add up to the first part if second order were exact.", "Orbital moments are means over a site's atoms, projected on orthogonalised (Löwdin) atomic orbitals, in second variation, and positive where parallel to the atom's spin.", "The dipolar part is summed over the spin density of the run without spin–orbit coupling. It leaves out each atom's field on itself, taking an atom to be all the points that lie nearest to it.", "In its projected form, r²SCAN sees the spin density only along the direction that is being tested, so a tilt of the spins away from that direction has no exchange field. Symmetry lets the spins cant when they lie along some of these directions. The projected form leaves out the energy of that canting, which can exceed the whole anisotropy, and reverse its sign.", "The finest k-mesh has 5,832 points. The directions' energies are summed on it by tetrahedra, which have no smearing but converge more slowly with the k-mesh. The density, the spin and orbital moments and the elements' shares have a Gaussian smearing of 0.1 eV. The PAW data and the cutoff, of 627 eV, are the defaults of the DFT code."]}, "run_times": {"this_property": ["r²SCAN single point (16 atoms, 216 k-points, spin-polarised): 62 s on 8 vCPUs (Intel Xeon).", "NumPy and SciPy, dipolar sum over the spin density: 8 s on 8 vCPUs (Intel Xeon).", "r²SCAN single point with force-theorem magnetic anisotropy, continued from the converged state, 2 runs (16 atoms, 216 k-points, spin-polarised): 8.4 min (1,728-point k-mesh for the non-self-consistent bands) and 31 min (5,832-point k-mesh for the non-self-consistent bands) on 8 vCPUs (Intel Xeon).", "Together these used 5.4 vCPU-hours."]}}